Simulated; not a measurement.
{"formula": "Sr3CoIrO6", "space_group": "C2/c", "property": "lattice thermal conductivity", "of": {"temperature_K": 600}, "method": {"name": "the phonons' Boltzmann equation by relaxation times, with three-phonon and isotope scattering but none by spins, and wave-like tunnelling between branches, on forces from r²SCAN+U", "program": "The DFT code and phono3py 4.13, with our own scripts for the force constants", "known_error": "In our tests near 300 K, some in PBEsol, crystals that were too anharmonic for this method or had imaginary modes came out at 0.3 to 4 times the measured value."}, "notes": ["Co and Ir are ordered here on sites with like surroundings, over which a real sample may mix them at random. The conductivity is the ordered model's. Scattering by disorder is left out, so the disordered alloy's may be several times lower, above all where it mixes unlike masses.", "The forces are those of the ferromagnetic state that was calculated, at 0 K. Heat that the spins carry is left out, and so is their scattering of phonons. That scattering would lower the lattice's part, above all where the spins are disordered. In our test at 300 K, MnF₂, MnO and MnTe, and NiO and Fe₂O₃ with a U, came out at 0.7 to 1.4 times their measured conductivities, but Cr₂O₃ at 3.4 times.", "An element's sites are numbered in the order in which the structure lists them.", "Wavevectors q are in the reciprocal axes of the conventional cell.", "The values leave out spin–orbit coupling.", "The remaining notes are on the crystal's structure and ground state.", "The magnetic orders were compared without spin–orbit coupling, which is strong on Ir, and can change which is lowest.", "r²SCAN+U can choose the wrong magnetic order, or give one to a crystal that really has none.", "With a U, an order of the d orbitals can distort a crystal far more than it really does."], "caution": "Some of these results are doubtful; see the notes after them.", "structure": {"cell": {"a": 9.39, "b": 9.62, "c": 6.605, "beta": 93.19}, "sites": [["Sr", "4e", 0, 0.113, 0.25], ["Sr", "8f", 0.1822, 0.4308, 0.3826], ["Co", "4e", 0, 0.7436, 0.25], ["Ir", "4c", 0.25, 0.25, 0], ["O", "8f", 0.0564, 0.3453, 0.0289], ["O", "8f", 0.1267, 0.0889, 0.9073], ["O", "8f", 0.2289, 0.3189, 0.7141]], "relaxed_in": "r²SCAN+U (U = 2.3 eV on Co)", "starting_structure": "a calculated one from the Materials Cloud three-dimensional crystals database, as copied in the data set Massive Atomic Diversity"}, "values": {"conductivity_W_per_m_K": null}, "ground_state": {"method": "r²SCAN+U", "program": "dft", "energy_above_hull_meV_per_atom": 0, "magnetic_order": "ferromagnetic", "kind_of_order_is_decided_in_this_method": false}, "notes_on_the_results": {"notes": ["The conductivity isn't settled, since the fitted force constants give imaginary phonons, among them one of 14i cm⁻¹ at the zone-boundary point q = (1, 0, 0) (in the Brillouin zone of C2/c), with 50% of its kinetic energy on O (28% on O2 and 17% on O3), 27% on Co and 23% on Sr (15% on Sr2), so the crystal may be unstable at 0 K in this method, though the error from the fit or the k-points can be as large in a soft mode.", "With the imaginary modes simply left out, phono3py gives 1.4 W/(m K) at 600 K, as a mean over directions, with principal values from 1.2 to 1.8. That is by relaxation times and tunnelling, and without four-phonon scattering. It may be far off, and counts as no value. In our test in DFT, five real crystals with modes of up to 110i cm⁻¹ came out at 0.3 to 1.9 times their measured conductivities.", "A separate calculation of its harmonic spectrum, by frozen waves, found no imaginary mode at its own wavevectors.", "The remaining notes are on the crystal's structure and ground state.", "The crystal's relaxation began in space group R-3c with 22 atoms in the primitive cell, and didn't keep that symmetry.", "The magnetic order is undecided, since the lowest states are too close to rank with confidence.", "The crystal has moments on Ir, which has no U, and in our tests on such compounds the gap in r²SCAN+U was typically a third of HSE06's."]}, "run_times": {"this_property": ["Drawing of randomly displaced supercells: 3 s on 4 vCPUs (AMD EPYC).", "r²SCAN+U single point, 74 runs (spin-polarised): from 2.5 min (66 atoms, 24 k-points) to 58 min (110 atoms, 16 k-points) on 16 vCPUs, summing to 9.2 h.", "PBEsol+U single point, 4 runs (22 atoms, spin-polarised): from 14 s (16 k-points, light settings) to 21 s (32 k-points) on 4 vCPUs (AMD EPYC), summing to 69 s.", "PBEsol+U single point (22 atoms, 128 k-points, spin-polarised): 18 s on 16 vCPUs (AMD EPYC).", "PBEsol+U search for the lowest filling of the orbitals, 2 runs (22 atoms, 12 k-points, spin-polarised, light settings): 11 s to 1.9 min each on 4 vCPUs (AMD EPYC).", "PBEsol+U relaxation, 2 runs (22 atoms, spin-polarised): 22 s (128 k-points, 2 steps) and 33 s (75 k-points, 8 steps) on 16 vCPUs (AMD EPYC).", "PBEsol+U single point with band energies, 2 runs (22 atoms, 128 k-points, spin-polarised): 36 s (bands at 114 k-points) and 57 s (bands at 29 k-points) on 16 vCPUs.", "PBEsol+U DFPT permittivity and Born charges with their ground state (22 atoms, 128 k-points, 128-point k-mesh for the field's response in a reduced basis, spin-polarised): 5.7 min on 32 vCPUs (AMD EPYC).", "phono3py, harmonic phonons, after a fit of force constants to given forces (22 atoms, 250 q-points): 1.9 min on 16 vCPUs (AMD EPYC).", "phono3py, phonon Boltzmann transport by relaxation times with three-phonon scattering, after a fit of force constants to given forces (22 atoms, 250 q-points): 4.0 min on 16 vCPUs (Intel Xeon).", "Together these used 152 vCPU-hours."]}}